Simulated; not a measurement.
{"material": "amorphous C₆₈H₃₂ at 1.887 g/cm³", "family": "covalent amorphous films", "design": {"base": "C", "second": "H", "second_percent": 32, "third": null, "third_percent": 0, "fourth": null, "fourth_percent": 0, "packing": 69}, "nominal_atomic_percent": {"C": 68.0, "H": 32.0}, "method": "One cell of this glass, which learned potentials quenched from the melt and DFT then relaxed. One cell's values scatter about the glass's. Springs hindered gas molecules from forming while it was hot, and where there is Si they also hinder any O from bonding to C or H. The density is an input. So fast a quench leaves far more dangling bonds than a real film has, and the composition may really crystallise or unmix. VASP then calculated the cells in r²SCAN+rVV10 at one k-point, without spin. A cell counts as relaxed if no force is over 0.15 eV/Å. A learned potential proposes how the ions follow a strain or a field, and directions in which it slides are pinned. That can leave one cell's modulus a fifth too high. The moduli are Voigt's averages, an upper bound. Neighbours are counted within 0.4 Å of the sum of their covalent radii but not across four-membered rings, and their means are over the atoms other than hydrogen. The mean bond length averages each kind of bond's median, and leaves out bonds to hydrogen. The formation energy is from the elements' crystals and molecules, whose runs had their own cutoff and k-meshes, with no correction. The electrons' responses are plain r²SCAN's. The spectrum is of independent electrons on a finer mesh, with the empty bands raised by HSE06's shift. The index is at 633 nm, from ε∞ in a finite field, with that spectrum's dispersion. A defect's absorption can pull a cell's index below √ε∞.", "check_against_measurements": {"summary": "Against measurements on deposited films, at their measured densities, this method's mean error, and its root-mean-square error in a change, were: Young's modulus 15% high and 31% (9 cases, and 4 with no value); index 31% high and 76% (10 cases, and 7 with no value); dielectric constant κ 4% low and 23% (13 cases, and 1 with no value). Over amorphous materials of all sorts, they were 1% high and 2% for 50 bond lengths, and 1% high and 13% for 53 coordination numbers. The index did no better than predicting no change. No formation energy or thermal conductivity was compared.", "properties": {"Young's modulus": {"bar": "missed, with an error in a change of 31%, against a bar of 22% and 143% for predicting no change", "least_change_taken_as_resolved": "37%"}, "dielectric constant κ": {"bar": "missed, with an error in a change of 23%, against a bar of 15% and 40% for predicting no change", "least_change_taken_as_resolved": "27%"}, "mean bond length": {"bar": "missed, with an error in a change of 2.7% among films, against a bar of 2% and 22% for predicting no change", "least_change_taken_as_resolved": "4%"}, "mean coordination number": {"bar": "missed, with an error in a change of 13% (15% among films), against a bar of 10% and 69% for predicting no change", "least_change_taken_as_resolved": "17%"}}, "failed": {"refractive index": "an error in a change of 76%, against a bar of 3.5% and 18% for predicting no change"}}, "atoms_in_the_cell": {"C": 89, "H": 42}, "density_g_per_cm3": 1.887, "youngs_modulus_gpa": 142.149, "mean_coordination": 3.213, "mean_bond_length_angstrom": 1.423, "formation_energy_ev_per_atom": 0.154, "pressure_gpa": 4.885, "bulk_modulus_gpa": 109.3, "shear_modulus_gpa": 55.386, "hse06_gap_between_levels_at_gamma_ev": 0.422, "failures": ["It gave no response to a field. Its gap in r²SCAN is under 0.25 eV, which is too narrow for a finite field."], "structure_from_the_learned_potential": {"cubic_cell_side_angstrom": 9.926, "positions_angstrom": {"C": [[1.452, 1.886, 2.63], [1.494, 6.328, 6.657], [8.636, 6.15, 0.645], [8.37, 5.2, 1.667], [7.839, 2.873, 2.973], [9.455, 4.561, 2.391], [6.353, 6.109, 9.921], [6.295, 7.658, 5.094], [0.261, 2.277, 3.404], [2.935, 5.263, 9.27], [7.052, 4.85, 1.915], [3.916, 2.885, 5.241], [8.729, 8.169, 6.395], [0.609, 9.906, 7.316], [3.656, 0.708, 1.261], [5.083, 7.949, 4.386], [4.163, 4.537, 9.636], [7.883, 5.795, 4.89], [8.688, 8.162, 5.002], [2.382, 0.746, 0.675], [6.35, 7.66, 6.437], [1.325, 1.471, 1.296], [2.635, 2.664, 7.387], [0.006, 1.215, 9.241], [8.063, 3.461, 7.048], [9.219, 3.301, 3.006], [6.778, 3.969, 3.084], [3.709, 7.932, 2.413], [6.034, 0.213, 1.088], [5.887, 4.302, 5.21], [6.836, 8.701, 9.054], [1.699, 9.413, 5.185], [3.985, 8.487, 5.121], [5.324, 3.345, 3.145], [0.263, 7.686, 9.515], [0.092, 1.457, 4.511], [4.92, 3.808, 8.787], [3.869, 1.434, 2.45], [2.801, 5.866, 6.063], [6.252, 1.194, 2.098], [3.258, 9.51, 8.616], [4.756, 4.648, 1.068], [2.73, 1.857, 3.248], [6.386, 0.857, 5.797], [0.482, 0.011, 4.531], [9.418, 1.876, 5.762], [2.773, 8.825, 4.447], [6.89, 4.779, 4.393], [3.037, 9.2, 7.225], [4.743, 0.103, 0.568], [0.97, 0.369, 8.709], [6.062, 5.243, 1.035], [7.84, 7.593, 8.597], [0.951, 6.3, 1.494], [8.165, 2.671, 8.182], [0.752, 5.274, 2.388], [2.187, 0.194, 9.321], [7.663, 7.265, 7.03], [7.593, 7.28, 4.437], [7.232, 4.723, 7.159], [7.996, 5.841, 6.473], [0.177, 1.769, 0.553], [4.348, 3.982, 2.148], [4.968, 3.475, 4.563], [5.168, 1.896, 2.653], [8.754, 3.103, 5.905], [7.395, 2.959, 9.405], [3.821, 3.136, 6.649], [9.306, 9.167, 4.231], [4.516, 9.43, 9.211], [9.637, 1.173, 6.952], [5.603, 8.792, 8.513], [1.83, 9.548, 6.541], [1.699, 5.108, 3.497], [9.099, 1.656, 8.142], [4.838, 3.818, 7.315], [4.075, 8.632, 6.506], [7.168, 9.414, 0.413], [7.55, 1.633, 2.485], [4.923, 7.682, 3.038], [9.923, 6.714, 0.567], [5.204, 8.027, 7.279], [9.528, 8.75, 7.374], [7.619, 6.562, 9.685], [2.84, 2.291, 4.561], [2.657, 8.507, 3.094], [5.868, 2.768, 9.302], [9.253, 8.093, 8.606], [5.895, 4.391, 6.608]], "H": [[2.736, 4.844, 5.728], [4.766, 7.088, 7.681], [6.997, 0.348, 6.537], [9.042, 5.671, 6.713], [2.378, 1.661, 7.063], [9.426, 2.506, 0.937], [1.722, 8.735, 2.601], [5.53, 2.536, 0.376], [3.619, 5.91, 6.77], [3.091, 6.456, 5.208], [5.733, 7.255, 2.467], [8.4, 1.018, 2.227], [8.644, 9.57, 3.471], [2.79, 2.67, 8.461], [1.75, 3.276, 7.167], [1.632, 7.121, 7.381], [7.993, 0.182, 0.222], [5.703, 1.871, 8.7], [7.57, 7.337, 3.352], [1.818, 4.088, 3.842], [3.622, 7.705, 1.358], [1.922, 2.3, 5.121], [3.037, 6.347, 9.383], [7.61, 8.692, 1.116], [0.822, 6.72, 5.897], [3.339, 3.613, 2.162], [1.906, 6.793, 1.507], [5.334, 0.665, 5.977], [1.284, 8.017, 9.424], [2.675, 5.533, 3.281], [7.639, 3.947, 9.771], [8.767, 3.751, 5.055], [1.285, 5.669, 4.333], [7.702, 2.27, 0.255], [5.548, 6.409, 9.274], [2.124, 4.963, 0.008], [0.977, 5.518, 7.173], [2.64, 5.052, 8.259], [8.874, 5.585, 4.484], [6.652, 0.504, 4.804], [7.151, 4.962, 8.208], [6.567, 1.92, 5.861]]}}, "structure_relaxed_by_dft": {"cubic_cell_side_angstrom": 9.926, "positions_angstrom": {"C": [[1.462, 1.871, 2.626], [1.496, 6.29, 6.64], [8.648, 6.133, 0.627], [8.383, 5.196, 1.656], [7.855, 2.866, 2.985], [9.468, 4.557, 2.379], [6.354, 6.124, 0.008], [6.282, 7.633, 5.093], [0.271, 2.275, 3.396], [3.012, 5.375, 9.236], [7.063, 4.848, 1.924], [3.908, 2.876, 5.26], [8.712, 8.162, 6.386], [0.616, 9.897, 7.296], [3.673, 0.719, 1.25], [5.072, 7.929, 4.369], [4.176, 4.569, 9.65], [7.883, 5.775, 4.913], [8.674, 8.148, 5.01], [2.395, 0.756, 0.661], [6.339, 7.644, 6.437], [1.332, 1.464, 1.288], [2.556, 2.747, 7.382], [0.007, 1.205, 9.232], [8.069, 3.453, 7.063], [9.233, 3.31, 3.002], [6.787, 3.961, 3.098], [3.71, 7.932, 2.38], [6.051, 0.196, 1.104], [5.893, 4.267, 5.248], [6.845, 8.682, 9.063], [1.695, 9.404, 5.149], [3.982, 8.496, 5.095], [5.324, 3.345, 3.151], [0.274, 7.71, 9.538], [0.088, 1.473, 4.504], [4.9, 3.79, 8.816], [3.88, 1.441, 2.448], [2.807, 5.89, 5.997], [6.268, 1.168, 2.12], [3.273, 9.522, 8.599], [4.756, 4.672, 1.088], [2.738, 1.844, 3.252], [6.355, 0.861, 5.839], [0.457, 0.002, 4.507], [9.413, 1.879, 5.754], [2.769, 8.83, 4.413], [6.901, 4.744, 4.425], [3.044, 9.223, 7.194], [4.76, 0.115, 0.559], [0.983, 0.375, 8.691], [6.07, 5.257, 1.055], [7.843, 7.591, 8.592], [0.982, 6.279, 1.467], [8.131, 2.629, 8.181], [0.778, 5.253, 2.357], [2.204, 0.206, 9.306], [7.65, 7.268, 7.037], [7.579, 7.267, 4.443], [7.243, 4.71, 7.192], [7.995, 5.829, 6.494], [0.166, 1.744, 0.556], [4.351, 3.995, 2.162], [4.973, 3.453, 4.587], [5.185, 1.89, 2.664], [8.787, 3.128, 5.923], [7.362, 2.909, 9.414], [3.792, 3.147, 6.667], [9.248, 9.215, 4.254], [4.53, 9.451, 9.197], [9.623, 1.151, 6.937], [5.618, 8.798, 8.508], [1.837, 9.561, 6.508], [1.716, 5.091, 3.482], [9.082, 1.628, 8.141], [4.822, 3.811, 7.344], [4.079, 8.653, 6.483], [7.179, 9.365, 0.445], [7.573, 1.621, 2.495], [4.925, 7.674, 3.02], [0.02, 6.708, 0.542], [5.198, 8.032, 7.277], [9.537, 8.739, 7.374], [7.626, 6.556, 9.683], [2.856, 2.233, 4.588], [2.657, 8.512, 3.048], [5.836, 2.73, 9.321], [9.264, 8.096, 8.589], [5.894, 4.367, 6.644]], "H": [[2.777, 4.864, 5.66], [4.74, 7.101, 7.68], [7.084, 0.367, 6.478], [9.044, 5.67, 6.74], [2.306, 1.711, 7.163], [9.394, 2.459, 0.949], [1.724, 8.736, 2.542], [5.502, 2.496, 0.398], [3.655, 5.977, 6.669], [3.024, 6.496, 5.131], [5.74, 7.247, 2.45], [8.422, 1.012, 2.208], [8.493, 9.71, 3.632], [2.647, 2.86, 8.461], [1.693, 3.336, 7.04], [1.629, 7.094, 7.36], [8.039, 0.099, 0.274], [5.656, 1.84, 8.706], [7.561, 7.319, 3.353], [1.82, 4.073, 3.844], [3.629, 7.703, 1.322], [1.947, 2.175, 5.164], [3.15, 6.451, 9.41], [7.574, 8.613, 1.151], [0.784, 6.651, 5.897], [3.349, 3.602, 2.159], [1.93, 6.786, 1.492], [5.371, 0.832, 6.303], [1.289, 8.076, 9.481], [2.698, 5.508, 3.272], [7.621, 3.893, 9.794], [8.882, 3.822, 5.113], [1.28, 5.67, 4.298], [7.673, 2.202, 0.25], [5.546, 6.422, 9.283], [2.136, 5.075, 9.821], [1.031, 5.458, 7.178], [2.786, 5.214, 8.194], [8.872, 5.569, 4.496], [6.311, 0.362, 4.873], [7.172, 4.942, 8.245], [6.646, 1.895, 5.694]]}}, "run_times": ["melt and quenches on learned NEPs in LAMMPS, and an anneal on PET-MAD-S 1.6, 6 runs (131 to 132 atoms): 4,534 to 11,107 s each on 4 vCPUs (AMD EPYC, Intel Xeon).", "r²SCAN+rVV10 relaxation in VASP, 5 runs (131 to 132 atoms): 330 to 842 s each on 16 vCPUs (AMD EPYC, Intel Xeon).", "a step, with no result, 3 runs: 70 to 73 s each on 16 vCPUs (AMD EPYC).", "r²SCAN+rVV10 elastic constants in VASP, 5 runs (131 to 132 atoms): 614 to 3,590 s each on 16 vCPUs (AMD EPYC, Intel Xeon).", "HSE06 levels in VASP, 3 runs (131 atoms): 116 to 245 s each on 16 vCPUs (AMD EPYC).", "r²SCAN optical spectrum in VASP, 3 runs (131 atoms): 331 to 605 s each on 16 vCPUs (AMD EPYC, Intel Xeon)."]}